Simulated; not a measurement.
{"formula": "Ba2DyPaS6", "space_group": "P2_1/c", "property": "band gap", "method": {"name": "HSE06, without phonons or spin–orbit coupling, but for the values that name the coupling", "program": "our DFT code", "known_error": "In our three tests on gaps that end in an empty f level, HSE06 without spin–orbit coupling lay 0 to 1.1 eV above the measured optical gap."}, "notes": ["HSE06's band edges were sought on its k-mesh, at points where the ground state's bands lie at or near their edges, and where its own levels pointed to a narrower gap. So a place that symmetry doesn't fix is usually taken from those bands, and is only rough.", "Real 4f levels can lie within the gap, and absorb light below it.", "Coordinates of k are in the reciprocal axes of the conventional cell.", "The remaining notes are on the crystal's structure and ground state.", "Few compounds of Pa have been made, so a missing competing phase is likelier than usual.", "Dy is calculated as trivalent, with its 4f electrons held in the core, so their moment and levels are left out. Its PAW file is pslibrary's, regenerated with an added f projector that was set by agreement with VASP.", "The ground state's values with spin–orbit coupling are our DFT code's without it, plus the changes that VASP finds in r²SCAN, since our DFT code can't add it with our PAW files that hold 4f electrons in the core."], "caution": "The crystal's structure or ground state is in some doubt; see the notes after the results.", "structure": {"cell": {"a": 7.173, "b": 7.435, "c": 12.552, "beta": 124.77}, "sites": [["Ba", "4e", 0.2331, 0.0616, 0.7495], ["Dy", "2a", 0, 0, 0], ["Pa", "2d", 0.5, 0, 0.5], ["S", "4e", 0.1599, 0.1988, 0.456], ["S", "4e", 0.2582, 0.7062, 0.4549], ["S", "4e", 0.3387, 0.0188, 0.2533]], "relaxed_in": "r²SCAN+rVV10", "starting_structure": "a calculated one from the Alexandria database"}, "values": {"band_gap_eV": 3.15, "gap_type": "indirect", "valence_top_at": "near k = (0.45, 0.38, −0.67)", "conduction_bottom_at": "zone-boundary point k = (0.5, 0, 0)", "least_direct_gap_eV": 3.18, "least_direct_gap_at": "zone-boundary point k = (0.5, 0, 0)", "band_gap_with_spin_orbit_eV": 2.91, "least_direct_gap_with_spin_orbit_eV": 2.95}, "ground_state": {"method": "r²SCAN+rVV10", "program": "our DFT code", "energy_above_hull_meV_per_atom": 0, "band_gap_eV": 2.26, "band_gap_with_spin_orbit_eV": 2.02, "magnetic_order_without_4f_moments": "none"}, "notes_on_the_results": {"notes": ["The gap with spin–orbit coupling is HSE06's, less the 0.24 eV that the coupling takes from the gap in VASP's r²SCAN on this structure. That is only an estimate, and may be too wide, since VASP's band edges weren't searched for. The least direct gap with it is estimated in the same way. The coupling can't be added in our DFT code, since our PAW files with 4f electrons in the core are only scalar-relativistic.", "The remaining notes are on the crystal's structure and ground state.", "The ground state's band edges weren't searched for again with spin–orbit coupling, so its gap with that may be too wide."]}, "run_times": {"this_property": ["Our DFT code, HSE06 single point with band energies (20 atoms, 24 k-points, bands at 9 k-points): 3.9 min on 32 vCPUs (Intel Xeon)."]}}